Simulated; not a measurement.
{"formula": "Ag2BiPuSe4", "space_group": "P2/m", "property": "magnetic ground state among collinear orders", "method": {"name": "r²SCAN", "program": "dft", "known_error": "On compounds of Ce, Yb and the actinides in our tests, it told rightly whether a magnet has a net moment or is an antiferromagnet in 29 of 41, and gave moments to 30 of 43 that have no magnetic order."}, "notes": ["The moments are spins alone, and a site's is that within a sphere whose radius is about 0.4 of its atom's shortest bond.", "The values with spin–orbit coupling rest on a further run, with no atom moved and the spins started along c. All the others leave it out. A small change in an actinide's spin doesn't show that the coupling matters little.", "A partly filled 5f shell has several states in r²SCAN, and a calculation can end in one that is up to 0.1 eV per atom above the lowest, with another gap and another ranking of the magnetic orders.", "The moments on plutonium are the spins alone, without the orbital moment, which opposes the spin and is usually as large or larger. The real moments on plutonium, and their order, may be quite different, or they may vanish. With five 5f electrons plutonium's real moment is about 1 μB at most, and with six it is zero, so a larger spin here doesn't mean a larger real moment.", "r²SCAN puts the filled 5f levels of plutonium too high and the empty ones too low, so the real gap may be much wider than r²SCAN's.", "The ground state's band edges weren't searched for again with spin–orbit coupling, so its gap with that may be too wide. The ground state's two gaps alone don't show whether spin–orbit coupling has inverted the bands.", "With spin–orbit coupling a gap in r²SCAN is usually too narrow, unless the bands are inverted, so it needn't be nearer the real one than the gap without."], "caution": "Some of these results are doubtful; see the notes after them.", "structure": {"cell": {"a": 6.918, "b": 4.243, "c": 7.311, "beta": 111.65}, "sites": [["Ag", "1a", 0, 0, 0], ["Ag", "1f", 0, 0.5, 0.5], ["Bi", "1e", 0.5, 0.5, 0], ["Pu", "1g", 0.5, 0, 0.5], ["Se", "2m", 0.2413, 0, 0.7428], ["Se", "2n", 0.2456, 0.5, 0.2468]], "relaxed_in": "r²SCAN", "starting_structure": "a calculated one from the Alexandria database"}, "values": {"magnetic_order": "antiferromagnetic", "kind_of_order_is_decided_in_this_method": true, "net_moment_μB_per_formula_unit": 0.0, "site_moments_μB": {"Pu": [4.85, -4.85]}, "with_spin_orbit": {"sizes_of_spin_moments_μB": {"Pu": 4.65}}, "without_it_on_the_same_k_points": {"sizes_of_spin_moments_μB": {"Pu": 4.85}}, "list_of_orders": [{"order": "the ground state's order (spins opposed in all of the Pu–Pu pairs at 4.24 Å, none at 6.92 Å and all at 7.31 Å)", "energy_meV_per_magnetic_atom": -6.8}, {"order": "spins opposed in all of the Pu–Pu pairs at 4.24 Å, all at 6.92 Å and none at 7.31 Å", "energy_meV_per_magnetic_atom": -6.0}, {"order": "spins opposed in all of the Pu–Pu pairs at 4.24 Å, none at 6.92 Å and none at 7.31 Å", "energy_meV_per_magnetic_atom": -4.5}, {"order": "spins opposed in all of the Pu–Pu pairs at 4.24 Å, all at 6.92 Å and all at 7.31 Å", "energy_meV_per_magnetic_atom": -4.4}, {"order": "parallel spins", "energy_meV_per_magnetic_atom": 0}]}, "ground_state": {"method": "r²SCAN", "program": "dft", "energy_above_hull_meV_per_atom": 24}, "notes_on_the_results": {"notes": ["By their coarse meshes of k-points, the list's energies can be several meV off.", "Spins are opposed in all of the Pu–Pu pairs at 4.24 Å. The spins form alternating (011) layers, 3.6 Å apart.", "This is the lowest state found from eight collinear starts. The list's distances and energies, per Pu, are from rougher runs with fewer k-points, on the structure relaxed from parallel spins. With the full k-points, and relaxed only where that promised a gain, this state lies 5.4 meV per Pu below parallel spins. Relaxing this order promised next to no gain, so its structure is the one to which the parallel start relaxed. The list leaves out further states, from −2.4 up."]}}